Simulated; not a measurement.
{"formula": "Mn3OF5", "space_group": "P-1", "property": "Bader charges", "method": {"name": "r²SCAN+U (U = 1.7 eV on Mn), with Bader's analysis of the density", "program": "our DFT code", "known_error": "In our tests on over 100 crystals, our DFT code's and VASP's mean charges of an element differed by 0.01 e in the median, and by about 0.3 e at most, in perchlorates, where our DFT code's match a calculation with all the electrons."}, "notes": ["Sites are numbered by element in the order of the structure's list, and are given only where an element's atoms differ by 0.05 e or more.", "A Bader charge is not an oxidation state: in a salt it's usually smaller, and in an alloy it also counts how the atoms share the space.", "Our own script averages the atoms' charges, and gives any maximum of the density on a bond between two like atoms of a non-metal or metalloid to those atoms.", "Electrons between the atoms, as in an electride, count as an atom's unless the density has a maximum there.", "The remaining notes are on the crystal's structure and ground state.", "r²SCAN+U can choose the wrong magnetic order, or give one to a crystal that really has none."], "caution": "The crystal's structure or ground state is in some doubt; see the notes after the results.", "structure": {"cell": {"a": 5.747, "b": 5.795, "c": 7.594, "alpha": 72.64, "beta": 72.52, "gamma": 70.72}, "sites": [["Mn", "1a", 0, 0, 0], ["Mn", "1b", 0, 0, 0.5], ["Mn", "2i", 0.3242, 0.3201, 0.1747], ["Mn", "2i", 0.3721, 0.3014, 0.6598], ["O", "2i", 0.3267, 0.9855, 0.3428], ["F", "2i", 0.0616, 0.6168, 0.6627], ["F", "2i", 0.1076, 0.0905, 0.6972], ["F", "2i", 0.2459, 0.2236, 0.9588], ["F", "2i", 0.2995, 0.6807, 0.0053], ["F", "2i", 0.4289, 0.438, 0.3651]], "relaxed_in": "r²SCAN+U (U = 1.7 eV on Mn)", "starting_structure": "a calculated one from the Alexandria database"}, "values": {"mean_charges_e": {"Mn": 1.75, "O": -1.2, "F": -0.81}, "charges_of_unlike_sites_e": {"Mn1": 1.67, "Mn2": 1.91, "Mn3": 1.74, "Mn4": 1.73}, "mean_basin_volumes_Å3": {"Mn": 9.3, "O": 14.4, "F": 13.7}}, "ground_state": {"method": "r²SCAN+U", "program": "our DFT code", "energy_above_hull_meV_per_atom": 39, "magnetic_order": "ferromagnetic", "kind_of_order_is_decided_in_this_method": false}, "notes_on_the_results": {"notes": ["The remaining notes are on the crystal's structure and ground state.", "Another structure of this formula, one from the Materials Project in space group C2/m, lies 17 meV per atom below the crystal.", "The magnetic order is undecided, since the lowest states are too close to rank with confidence.", "The crystal comes out as a metal with its U, which suits insulators: a U favours moments, and an order of charges or orbitals that would open a gap can be missed."]}, "run_times": {"this_property": ["Our DFT code, r²SCAN+U single point with Bader charges (18 atoms, 432 k-points, spin-polarised): 3.3 min on 16 vCPUs (Intel Xeon)."]}}